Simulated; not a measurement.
{"formula": "CuMn3(PO4)4", "space_group": "Pm", "property": "relaxed structure and formation energy", "method": {"name": "r²SCAN+U (U = 1.7 eV on Mn)", "program": "dft", "known_error": "On oxides and halides with a U in our tests, it missed measured formation enthalpies by 0.03 eV per atom and volumes by 1% on average. Its competing phases and elements may have used one too. Put on one zero, their energies agreed within 0.13 meV per atom in nine of ten, but about one magnetic run in fifty ended in another state."}, "notes": ["The hull is built from a list of measured and predicted phases of these elements, in the same method. Most of those were relaxed by a learned potential and then loosely by DFT, which in a few left the potential's cell as it was.", "The energies of the metals with a U, and of O₂, F₂ and Cl₂, each have a shift that is fitted to measured formation enthalpies.", "The states at the Fermi level are averaged over about 0.1 eV.", "A label such as Mn1 counts that element's sites, in the structure's order.", "The formation energy is relative to fcc Cu, Mn's fitted energy, black P (measured enthalpies usually start from red P or else from white P, which lies higher) and O₂'s fitted energy.", "Our list of phases has no other structure of this formula, so none was compared.", "r²SCAN binds monovalent Cu in oxides too weakly against divalent Cu and the metal, by about 0.1 eV for each Cu atom in our test against measurement. So it makes Cu₂O unstable against CuO and Cu, though the real one is stable.", "r²SCAN+U can choose the wrong magnetic order, or give one to a crystal that really has none."], "caution": "Some of these results are doubtful; see the notes after them.", "structure": {"cell": {"a": 4.756, "b": 5.838, "c": 9.628, "beta": 89.99}, "sites": [["Cu", "1a", -0.0181, 0, 0.0122], ["Mn", "1a", 0.3346, 0, 0.5082], ["Mn", "1b", 0.4799, 0.5, 0.0684], ["Mn", "1b", 0.8304, 0.5, 0.5721], ["P", "1a", 0.5107, 0, 0.1964], ["P", "1a", 0.8018, 0, 0.6986], ["P", "1b", 0.3009, 0.5, 0.3827], ["P", "1b", 1.0217, 0.5, 0.8855], ["O", "1a", 0.118, 0, 0.6699], ["O", "1a", 0.1951, 0, 0.1776], ["O", "1a", 0.5717, 0, 0.3534], ["O", "1a", 0.748, 0, 0.8524], ["O", "1b", 0.066, 0.5, 0.7278], ["O", "1b", 0.2484, 0.5, 0.2269], ["O", "1b", 0.6175, 0.5, 0.4088], ["O", "1b", 0.7045, 0.5, 0.91], ["O", "2c", 0.1761, 0.2965, 0.956], ["O", "2c", 0.1512, 0.2955, 0.4552], ["O", "2c", 0.6613, 0.2068, 0.1258], ["O", "2c", 0.6514, 0.2041, 0.6235]], "relaxed_in": "r²SCAN+U (U = 1.7 eV on Mn)", "before_relaxation": {"source": "a calculated one from the Materials Project", "space_group": "Pm", "cell": {"a": 4.905, "b": 6.009, "c": 9.83, "beta": 90.79}, "sites": [["Cu", "1a", 0, 0, 0], ["Mn", "1a", 0.342, 0, 0.5044], ["Mn", "1b", 0.465, 0.5, 0.0759], ["Mn", "1b", 0.8407, 0.5, 0.5731], ["P", "1a", 0.4861, 0, 0.1889], ["P", "1a", 0.83, 0, 0.6907], ["P", "1b", 0.3191, 0.5, 0.3885], ["P", "1b", 0.9866, 0.5, 0.8906], ["O", "1a", 0.1399, 0, 0.6699], ["O", "1a", 0.1709, 0, 0.1719], ["O", "1a", 0.5523, 0, 0.343], ["O", "1a", 0.775, 0, 0.8446], ["O", "1b", 0.0521, 0.5, 0.7382], ["O", "1b", 0.2484, 0.5, 0.2358], ["O", "1b", 0.6314, 0.5, 0.4067], ["O", "1b", 0.6787, 0.5, 0.9116], ["O", "2c", 0.1393, 0.3022, 0.9633], ["O", "2c", 0.1787, 0.2999, 0.4608], ["O", "2c", 0.6224, 0.2032, 0.12], ["O", "2c", 0.6816, 0.1992, 0.6187]]}}, "values": {"formation_energy_eV_per_atom": -2.16, "energy_above_hull_meV_per_atom": 32, "band_gap_eV": 0.0, "states_at_fermi_level_per_eV_per_atom": 0.09, "unenhanced_sommerfeld_coefficient_mJ_per_K2_per_mol_of_atoms": 0.21, "density_g_per_cm3": 3.78, "volume_Å3_per_atom": 11.14, "magnetic_order": "ferrimagnetic", "kind_of_order_is_decided_in_this_method": false, "net_moment_μB_per_formula_unit": 10.0, "dimensions_of_bonding": 3, "is_polar": true, "nearest_neighbours_Å": {"P–O": 1.5, "Mn–O": 1.86, "Cu–O": 1.89}, "neighbours": {"Cu": "6 O at 1.89 to 2.23 Å [CuO₆ octahedron, uneven bonds, angles 66 to 117°]", "Mn1 and Mn2": "6 O at 1.86 to 2.22 Å [MnO₆ octahedron, uneven bonds, angles 65 to 119°]", "Mn3": "6 O (2 at 1.87, 2 at 1.99 and 2 at 2.24 Å) [MnO₆ octahedron, uneven bonds, angles 64 to 121°]", "P1, P2, P3 and P4": "4 O at 1.50 to 1.57 Å", "O1, O3, O5, O6, O7 and O8": "1 P at 1.52 to 1.54 Å and 1 Mn at 1.86 to 1.88 Å (P–O–Mn 132 to 135°)", "O2 and O4": "1 P at 1.50 to 1.51 Å and 1 Cu at 1.89 to 1.90 Å (P–O–Cu 129 to 134°)", "O9 and O11": "1 P at 1.55 to 1.56 Å, 1 Cu at 2.04 to 2.23 Å and 1 Mn at 1.99 to 2.16 Å", "O10": "1 P at 1.56 Å and 2 Mn at 2.00 and 2.24 Å", "O12": "1 P at 1.57 Å and 2 Mn at 1.99 and 2.22 Å"}, "shortest_distances_of_other_pairs_Å": {"Cu–Mn": 3.8, "Mn–Mn": 3.8}, "lowest_mixture_of_other_formulas": [{"formula": "MnPO4", "space_group": "P2_1/c", "share_of_atoms": 0.75, "formation_energy_eV_per_atom": -2.34, "structure_is_by_analogy": true}, {"formula": "Cu2P2O7", "space_group": "C2/c", "share_of_atoms": 0.229, "formation_energy_eV_per_atom": -1.905, "structure_is_from": "the Materials Project"}, {"formula": "O2", "share_of_atoms": 0.021}], "energy_above_that_mixture_meV_per_atom": 32}, "notes_on_the_results": {"notes": ["DFT reaches this structure both by itself and after a learned potential has taken the relaxation's first steps. No distortion of lower symmetry was looked for, except any that an order of spins or orbitals brings, so the crystal may be unstable against one.", "Through its 6 O, Cu shares an edge with 1 P, and corners with 4 Mn and 4 P. Through their 6 O, Mn1 and Mn3 each share an edge with 1 P, and corners with 4 Mn (Mn–O–Mn 129°) and 4 P. Through its 6 O, Mn2 shares an edge with 1 P, and corners with 4 Cu and 4 P. Through its 4 O, each P shares edges with 0 to 1 Cu and 0 to 1 Mn, and corners with 0 to 2 Cu and 2 to 4 Mn.", "The magnetic order is undecided, since the lowest states are too close to rank with confidence.", "Against the structure on which the magnetic orders were first compared, the lowest one's relaxation shifts atoms by up to 0.12 Å.", "Occupations of the d shells' natural orbitals, out of 1 for each spin, with U = 1.7 eV on Mn: Mn1, majority 0.99 × 3, 0.94, 0.44 and minority 0.23, 0.13, 0.09, 0.07, 0.06; Mn2, majority 0.99 × 3, 0.90, 0.44 and minority 0.24, 0.15, 0.09, 0.08, 0.07; Mn3, majority 0.99 × 3, 0.94, 0.44 and minority 0.23, 0.12, 0.09, 0.07, 0.06.", "The electrons with a U may settle in several states, and this is the lowest that a search found in this cell.", "The crystal comes out as a metal with its U, which suits insulators: a U favours moments, and an order of charges or orbitals that would open a gap can be missed."]}, "run_times": {"relaxation_and_ground_state": ["The learned potential PET-OMat, first guess at the structure, which DFT may not use (24 atoms): 10 s on 4 vCPUs (AMD EPYC).", "r²SCAN+U single point, 6 runs (24 atoms, spin-polarised): from 23 s (24 k-points, light settings) to 44 s (36 k-points) on 4 vCPUs (AMD EPYC), summing to 3.5 min.", "r²SCAN+U single point, 39 runs (spin-polarised): from 17 s (24 atoms, 72 k-points, light settings) to 2.1 min (48 atoms, 160 k-points) on 16 vCPUs, summing to 24 min.", "r²SCAN+U search for the lowest filling of the orbitals, 3 runs (24 atoms, 12 k-points, spin-polarised, light settings): 26 s to 2.4 min each on 4 vCPUs, summing to 4.7 min.", "r²SCAN+U relaxation, 4 runs (spin-polarised): from 53 s (24 atoms, 48 k-points, 10 steps) to 2.2 min (24 atoms, 140 k-points, 14 steps) on 16 vCPUs (AMD EPYC), summing to 6.4 min.", "r²SCAN+U single point with band energies, 2 runs (24 atoms, 320 k-points, spin-polarised): 79 s (bands at 60 k-points) and 3.0 min (bands at 258 k-points) on 16 vCPUs.", "Together these used 9.9 vCPU-hours."]}}